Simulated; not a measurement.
{"formula": "YTa(PO4)2(SO4)", "space_group": "Cc", "property": "piezoelectric response", "method": {"name": "r²SCAN, from the Berry phases and stresses of strained cells, the Born charges and the vibrations at Γ, at 0 K", "program": "dft", "known_error": "In our tests of r²SCAN on three crystals like wurtzite, d₃₃ was 2 to 20% from the measured one, and a soft crystal's coefficients, or those whose electrons' and atoms' parts largely cancel, can be much further off."}, "notes": ["The coefficients are the independent ones of one domain, in Voigt's notation, with x along a and y in the plane of a and b. e is for a held strain, and d for a free crystal. Both change sign in the inverted crystal.", "The values leave out spin–orbit coupling.", "The remaining notes are on the crystal's structure and ground state.", "In a wide-gap oxide of Ti, V, Nb, Ta, Mo or W, the gap in r²SCAN is typically 0 to 15% below the measured edge of absorption, by our tests."], "caution": "Some of these results are doubtful; see the notes after them.", "structure": {"cell": {"a": 15.49, "b": 8.919, "c": 9.241, "beta": 124.73}, "sites": [["Y", "4a", -0.0028, 0.2492, -0.008], ["Ta", "4a", 0.2169, 0.2606, 0.6487], ["P", "4a", 0.127, 0.4715, 0.8352], ["P", "4a", 0.4659, 0.3663, 0.8308], ["S", "4a", 0.2442, 0.0811, 0.3408], ["O", "4a", 0.0519, 0.4377, 0.1772], ["O", "4a", 0.0778, 0.3578, 0.8857], ["O", "4a", 0.0671, 0.2121, 0.491], ["O", "4a", 0.1606, 0.1615, 0.1894], ["O", "4a", 0.2019, 0.4212, 0.4962], ["O", "4a", 0.2028, 0.3874, 0.7992], ["O", "4a", 0.2306, 0.084, 0.8046], ["O", "4a", 0.2407, 0.105, 0.4973], ["O", "4a", 0.345, 0.1248, 0.377], ["O", "4a", 0.3688, 0.2773, 0.7996], ["O", "4a", 0.4601, 0.4744, 0.3763], ["O", "4a", 0.4646, 0.3523, 0.6689]], "relaxed_in": "r²SCAN", "starting_structure": "a calculated one from the Materials Project"}, "values": {"largest_longitudinal_e_C_per_m2": null, "largest_longitudinal_d_pC_per_N": null, "largest_shear_d_pC_per_N": null, "size_of_hydrostatic_d_pC_per_N": null, "largest_longitudinal_g_mV_m_per_N": null, "largest_thickness_coupling_k2_percent": null, "largest_shear_thickness_coupling_k2_percent": null, "largest_clamped_film_e31f_C_per_m2": null, "largest_harvesting_figure_GPa": null, "e_C_per_m2": null, "d_pC_per_N": null}, "ground_state": {"method": "r²SCAN", "program": "dft", "energy_above_hull_meV_per_atom": 36, "magnetic_order": "none"}, "notes_on_the_results": {"notes": ["The numbers that follow are only as calculated, and are too unsure to count as results. A small error in the forces would change the coefficients e by more than a quarter, mostly through the vibration at 22 cm⁻¹. That vibration's kinetic energy is 92% O.", "Piezoelectric stress coefficients, with x along a and y in the plane of a and b: e₁₁ = −0.08, e₁₂ = −0.29, e₁₃ = −0.17, e₁₅ = 0.06, e₂₄ = −0.23, e₂₆ = −0.26, e₃₁ = 0.24, e₃₂ = 0.32, e₃₃ = 0.18 and e₃₅ = −0.13 C/m².", "Elastic constants, with the atoms free and no field: C₁₁ = 144, C₁₂ = 57.5, C₁₃ = 74.5, C₂₂ = 122, C₂₃ = 61.8, C₃₃ = 59.7, C₄₄ = 42.5, C₅₅ = 52.5, C₆₆ = 25.0, C₁₅ = 7.6, C₂₅ = −23.6, C₃₅ = −13.2 and C₄₆ = −31.3 GPa.", "The longitudinal e is largest in size along (x, y, z) = (−0.63, 0.00, 0.77), at +0.38 C/m². Of that, −0.09 comes from the electrons with the atoms held, and +0.47 from the atoms' shifts.", "A plate's most nearly longitudinal thickness vibration has a coupling k² of up to 1.4%, with the plate's normal along (x, y, z) = (−0.48, 0.00, 0.88). Along it, the static permittivity with the cell held is 8.9, and the stiffness against stretching is 120 GPa. A shear thickness vibration's k² is too unsure to count as a result, since a small error in the forces would change it by more than a quarter.", "A clamped film's transverse coefficient e₃₁,f is too unsure to count as a result, since a small error in the forces would change it by more than a quarter.", "The strain coefficients d are too unsure to count one by one, since together they would change by more than a quarter with C₁₁, C₂₂, … C₆₆ each 1 GPa stiffer and the vibrations stiffer by their likely error. Most of that change comes from the vibrations, the lowest of which is at 22 cm⁻¹. So stiffened, the largest longitudinal d would be 3.0 pC/N, a plate's largest voltage coefficient g would be 39.5 mV m/N and the largest shear coefficient would be 7.6 pC/N. The hydrostatic coefficient is too unsure to count as a result, since a small error in the forces would change it by more than a quarter.", "Those oversensitive figures came out as follows: the shear k² 54.0%, e₃₁,f 1.81 C/m², e₃₁,f²/ε 28.5 GPa, the largest longitudinal d 100.4 pC/N, a plate's largest g 771.2 mV m/N, the largest shear coefficient 261.0 pC/N and the hydrostatic coefficient 3.9 pC/N.", "The lowest vibration at Γ, at 22 cm⁻¹, is too near zero to tell whether the crystal would distort."]}, "run_times": {"this_property": ["r²SCAN DFPT Γ-point phonons, permittivity and Born charges with their ground state (34 atoms, 24 k-points, further k-points of its own for the field's response): 2.1 min on 16 vCPUs (AMD EPYC).", "r²SCAN single point with Berry-phase polarisation, 5 runs (34 atoms, 3×3×3 k-mesh): 54 to 93 s each on 4 vCPUs (Intel Xeon), summing to 6.4 min.", "r²SCAN single point with Berry-phase polarisation, 4 runs (34 atoms, 3×3×3 k-mesh): 16 to 22 s each on 16 vCPUs (Intel Xeon), summing to 82 s.", "Together these used 81 vCPU-minutes."]}}